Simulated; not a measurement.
{"formula": "TiPdIn", "space_group": "P6_3/mmc", "property": "electric field gradients and quadrupole couplings", "method": {"name": "r²SCAN", "program": "our DFT code", "known_error": "In our tests on 74 crystals, none a known magnet or with a U, 83 quadrupole couplings lay typically 10% from the measured ones, but small ones can be far off, and in four salts with nearly degenerate d orbitals Fe's Mössbauer splittings were mostly 1.6 to 3 times too large."}, "notes": ["The gradients are for atoms at rest. Vzz is the tensor's principal value of largest size. A coupling is the size of eQVzz/h, for the isotope's tabulated quadrupole moment Q (Stone, IAEA, INDC(NDS)-0833, 2021).", "Spin–orbit coupling is left out, which can move the gradients at and beside In. In our tests it moved some heavy elements' by next to nothing, and Bi's in Bi₂Se₃ by over half.", "The gradient at Pd is what is left of large parts that cancel. In our repeats of gradients over 0.3 × 10²¹ V/m² that passed our other checks, our DFT code's and VASP's sizes differed by over a quarter at 3 of 36 sites of Pd and 12 of 55 of Pt."], "caution": "Some of these results are doubtful; see the notes after them.", "values": {"sites": {"Ti": {"Vzz_1e21_V_per_m2": -4.51, "asymmetry": 0.01, "isotope": "49Ti", "quadrupole_coupling_size_MHz": 27.0, "highest_NQR_line_MHz": 5.78}, "Pd": {"Vzz_1e21_V_per_m2": 6.27, "asymmetry": 0.01, "isotope": "105Pd", "quadrupole_coupling_size_MHz": 100.0, "highest_NQR_line_MHz": 30.0}, "In": {"Vzz_1e21_V_per_m2": 13.4, "asymmetry": 0.01, "Vzz_axis": "along c (towards a neighbouring Pd)", "isotope": "115In", "quadrupole_coupling_size_MHz": 251, "highest_NQR_line_MHz": 41.8}}}, "structure": {"cell": {"a": 4.621, "c": 5.642}, "sites": [["Ti", "2a", 0, 0, 0], ["Pd", "2c", "1/3", "2/3", 0.25], ["In", "2d", "1/3", "2/3", 0.75]], "relaxed_in": "r²SCAN", "starting_structure": "a calculated one from the Alexandria database"}, "ground_state": {"method": "r²SCAN", "program": "our DFT code", "energy_above_hull_meV_per_atom": 10, "magnetic_order": "antiferromagnetic"}, "notes_on_the_results": {"notes": ["By Löwdin's projections, In's p orbital along the axis of Vzz holds 0.75 electrons, and the two across it 0.93 each on average. These counts move charge from anions to cations, so they compare only between sites with like neighbours, and to about 0.03 electron. In our tests an imbalance of under 0.2 electron followed the gradient poorly.", "At Ti and Pd, a coarser mesh of k-points may change the gradient by up to a quarter, or by 0.04 × 10²¹ V/m² where it is small.", "The gradients are those of the magnetic state, whose order, uneven filling of the orbitals or slight distortion can give a site a gradient or an asymmetry that the structure's symmetry forbids. Where it makes a site's atoms differ, the largest is given. Vzz runs from +12.6 to +13.4 at In and from +5.69 to +6.27 at Pd. An NQR line leaves out the hyperfine field of that order, which would split it.", "The remaining notes are on the crystal's structure and ground state.", "Only some starts reach its moments, and DFT often gives such a metal moments that the real one lacks, so this one's may not be real.", "In its magnetic order, a distortion shifts atoms by up to 0.03 Å, which is averaged out in the structure that is given."]}, "run_times": {"this_property": ["Our DFT code, r²SCAN single point with electric field gradients, 2 runs (24 atoms, spin-polarised): 2.2 min (210 k-points) and 3.5 min (432 k-points) on 16 vCPUs (AMD EPYC).", "Our DFT code, r²SCAN single point (24 atoms, 432 k-points, spin-polarised): 3.8 min on 16 vCPUs (AMD EPYC).", "Together these used 2.5 vCPU-hours."]}}